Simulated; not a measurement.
{"formula": "CaCoIrB2", "space_group": "I-4m2", "property": "Mössbauer parameters", "of": {"nucleus": "193Ir"}, "method": {"name": "r²SCAN", "program": "dft", "known_error": "These runs use's own PAW data, which differ from the ground state's."}, "notes": ["Spin–orbit coupling is left out, which can move the gradients at and beside Ir. In our tests it moved some heavy elements' by next to nothing, and Bi's in Bi₂Se₃ by over half.", "The remaining notes are on the crystal's structure and ground state.", "r²SCAN puts the magnetic metals Cr, Fe and Co too low in energy beside many of their compounds, so one that has been made can seem unstable, most of all where that element is among its competing phases."], "values": {"sites": {"Ir": {"isomer_shift_mm_per_s": 1.29, "quadrupole_splitting_mm_per_s": 5.39, "Vzz_1e21_V_per_m2": 35.0, "asymmetry": 0, "Vzz_axis": "along c"}}}, "structure": {"cell": {"a": 3.73, "c": 9.879}, "sites": [["Ca", "2a", 0, 0, 0], ["Co", "2c", 0, 0.5, 0.25], ["Ir", "2d", 0, 0.5, 0.75], ["B", "4e", 0, 0, 0.3347]], "relaxed_in": "r²SCAN", "starting_structure": "a calculated one from the Alexandria database"}, "ground_state": {"method": "r²SCAN", "program": "dft", "energy_above_hull_meV_per_atom": 60, "magnetic_order": "none"}, "notes_on_the_results": {"notes": ["The parameters are for atoms at rest. Velocities are for the γ ray of 73 keV. The splitting has the sign of eQVzz, for the ground level's tabulated quadrupole moment Q of +751 mb (Stone, IAEA, INDC(NDS)-0833, 2021).", "By Löwdin's projections in the DFT code, Ir's d orbitals hold 7.81 electrons, and dxy + dx²−y² − (dxz + dyz)/2 − dz² is −0.25, with z along the axis of Vzz. These counts move charge from anions to cations, so they compare only between sites with like neighbours, and to about 0.03 electron. A positive imbalance makes Vzz more positive, but uneven p orbitals, which aren't counted, often outweigh it.", "The isomer shift is against Ir metal, from the density at the nucleus by a straight line that is fitted to the measured shifts of 7 sites. So few sites make the known error itself unsure, and five of them are complex ions, which we calculated in salts of our own choice."]}, "run_times": {"this_property": ["r²SCAN single point with electric field gradients (5 atoms, 6,561 k-points): 88 s on 4 vCPUs (Intel Xeon).", "r²SCAN single point with electric field gradients on a coarser k-mesh as a check (5 atoms, 3,087 k-points): 42 s on 4 vCPUs (Intel Xeon).", "r²SCAN single point (5 atoms, 1,600 k-points): 15 s on 4 vCPUs (AMD EPYC).", "Together these used 9.7 vCPU-minutes."]}}